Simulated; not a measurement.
{"formula": "CsLi2BiI6", "space_group": "R-3", "property": "refractive index and optical absorption", "method": {"name": "r²SCAN with spin–orbit coupling, by independent particles, with the shift that would give HSE06's gap without the coupling, and without excitons, local fields or phonons", "program": "dft", "known_error": "In our tests it missed 15 measured gaps of compounds of Tl, Pb or Bi by 0.4 eV on average, mostly too low, and eight refractive indices were 4% too high."}, "notes": ["Each transition is smeared by 0.1 eV, which limits how well an onset is placed.", "The remaining notes are on the crystal's structure and ground state.", "Without spin–orbit coupling, the gap in r²SCAN+rVV10 of a compound of Pb, Bi or Po can be far wider than the real one, as it is in PbTe and Bi₂Te₃.", "With spin–orbit coupling a gap in r²SCAN+rVV10 is usually too narrow, so it needn't be nearer the real one than the gap without."], "structure": {"cell": {"a": 7.495, "c": 27.503}, "sites": [["Cs", "3a", 0, 0, 0], ["Li", "6c", 0, 0, 0.1666], ["Bi", "3b", 0, 0, 0.5], ["I", "18f", 0.0034, 0.3263, 0.7707]], "relaxed_in": "r²SCAN+rVV10", "starting_structure": "a calculated one from the Alexandria database"}, "values": {"refractive_index_at_long_wavelengths": 2.12, "electronic_permittivity": 4.49, "refractive_index_at_589_nm": 2.38, "refractive_index_at_589_nm_by_polarisation": {"across c": 2.43, "along c": 2.27}, "birefringence_at_long_wavelengths": 0.08, "birefringence_at_589_nm": 0.155, "abbe_number": null, "onset_of_direct_absorption_at_1_per_μm_eV": 2.62, "onset_above_band_gap_eV": 0.09, "onset_of_direct_absorption_at_10_per_μm_eV": 2.66, "direct_absorption_at_589_nm_per_μm": 0, "efficiency_of_an_ideal_solar_cell_0.5_μm_thick_by_direct_absorption_percent": 9.9}, "ground_state": {"method": "r²SCAN+rVV10", "program": "dft", "energy_above_hull_meV_per_atom": 40, "magnetic_order": "none"}, "notes_on_the_results": {"notes": ["Every transition is moved up by 0.40 eV, which without the coupling would make the least direct gap 3.78 eV, as in HSE06. The coupling narrows r²SCAN's least direct gap by 1.16 eV, to 2.22 eV, which the shift makes 2.62 eV. It narrows r²SCAN's band gap by 1.15 eV, and the same change turns the 3.68 eV in HSE06 into 2.53 eV.", "Up to 10 eV, the mean ε₂, smoothed by 0.1 eV, has peaks of 5.2 at 2.9 eV, 4.8 at 4.3 eV, 3.9 at 5.3 eV and 5.6 at 8.2 eV.", "The mean index rises by 0.5357 from 656 to 486 nm, for an Abbe number of 2.6, which doesn't count, since the crystal absorbs at or near those wavelengths.", "Sunlight (AM1.5G) offers 5.8 mA/cm² above the band gap of 2.53 eV, of which a film 500 nm thick on a mirror, with no reflection at its front, absorbs 4.8 by direct transitions. With only the radiative loss of a perfect absorber with that gap, a film's efficiency would be 9.9%.", "Without the coupling, by the same functional and shift, absorption would reach 1 per μm at 3.78 eV, which is 0.10 eV above its band gap of 3.68 eV; the index at 589 nm would be 2.19; the Abbe number would be 10.2; a film's efficiency would be 0.3%."]}, "run_times": {"this_property": ["r²SCAN single point, 2 runs (10 atoms): 9 s (25 k-points) and 23 s (100 k-points) on 4 vCPUs (Intel Xeon).", "r²SCAN single point with band energies (10 atoms, 25 k-points, bands at 51 k-points): 11 s on 16 vCPUs (Intel Xeon).", "r²SCAN single point with band energies, 2 runs (10 atoms, 25 k-points): 24 s (bands at 33 k-points) and 26 s (bands at 30 k-points) on 4 vCPUs (Intel Xeon).", "HSE06 single point with band energies (10 atoms, 16 k-points, bands at 6 k-points): 39 s on 16 vCPUs (Intel Xeon).", "r²SCAN+SOC single point with band energies (10 atoms, 25 k-points, with a search for the band edges over many further k-points): 31 s on 16 vCPUs (Intel Xeon).", "r²SCAN+SOC single point with independent-particle optics (10 atoms, 32 k-points, 864-point k-mesh for the optics, 280 bands): 8.0 min on 16 vCPUs (AMD EPYC).", "r²SCAN single point with independent-particle optics (10 atoms, 32 k-points, 864-point k-mesh for the optics, 140 bands): 57 s on 16 vCPUs (Intel Xeon).", "r²SCAN single point with independent-particle optics (10 atoms, 49 k-points, 140 bands, k·p interpolation between the k-points): 1.7 min on 4 vCPUs (Intel Xeon).", "Together these used 2.9 vCPU-hours."]}}